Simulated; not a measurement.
{"formula": "Sr2GaN", "space_group": "Pnma", "property": "orbital make-up of the electronic states", "method": {"name": "r²SCAN+rVV10, with Löwdin's projections of the states", "program": "our DFT code", "known_error": "In our tests on 61 crystals, our DFT code and VASP agreed within 0.05 eV on a centre and 1 point on a share nine times in ten, but another choice of orbitals often changes a share by 10 to 60% of itself, and typically moves a centre by 0.1 eV, or by 0.3 for an early metal's d and 0.7 for a metal's p."}, "notes": ["Our DFT code projects the states on free atoms' orbitals, made orthogonal by Löwdin's method, and our own script averages over energy, so counts and shares are approximate.", "A shell's centre is the mean energy of the middle 80% of its filled states, over all its element's atoms, and its marks are the means around their 10% and 90% points. Its count includes its share of the bonds, so a formally empty shell has one too.", "What a shell has below the lowest energy that is counted, as in the 2s bands of N, O and F, is left out, so its count can be short.", "Energies are from the Fermi level, and states are counted down to −12 eV, or −17 for Ga 4s. A shell may have gaps between its marks, so its centre is a mean and needn't be a level. Weight in a distant band can pull a mark far out, and the centre too.", "Densities of states are of both spins, and are converged to about 5%, except beside narrow peaks and in dips. Those at the Fermi level are averaged over about 0.1 eV, so beside a steep edge they take in its tail.", "The rest of the states lies in shells that aren't named, such as most elements' outer s, or in no orbital, as between the atoms. Most metals' empty p shells aren't projected on, so their neighbours' counts and shares take in part of that weight.", "The empty d shell of Sr is projected on for the shares, and not for the counts.", "The d shell of Sr is wide enough to take in part of the neighbours' states, so its weight at the Fermi level can be too high."], "structure": {"cell": {"a": 7.238, "b": 5.318, "c": 10.036}, "sites": [["Sr", "4c", 0.047, 0.25, 0.2133], ["Sr", "4c", 0.1488, 0.25, 0.5737], ["Ga", "4c", 0.2018, 0.25, 0.914], ["N", "4c", 0.3471, 0.25, 0.0748]], "relaxed_in": "r²SCAN+rVV10", "starting_structure": "a calculated one from the Alexandria database"}, "values": {"filled_shells": {"Ga 4s": {"electrons_per_atom": 1.4, "centre_eV": -5.55, "lower_mark_eV": -8.5, "upper_mark_eV": -2.7}, "Ga 4p": {"electrons_per_atom": 2.4, "centre_eV": -1.54, "lower_mark_eV": -3.2, "upper_mark_eV": -0.2}, "N 2p": {"electrons_per_atom": 4.6, "centre_eV": -2.46, "lower_mark_eV": -4.6, "upper_mark_eV": -1.2}}, "states_at_the_fermi_level_per_eV_per_atom": 0.36, "mean_states_per_eV_per_atom_in_ranges_from_the_fermi_level": {"−1.5 to 0 eV": 0.33, "−0.3 to 0 eV": 0.51, "0 to 0.3 eV": 0.44, "0 to 1.5 eV": 0.35}, "shares_at_the_fermi_level_percent": {"Sr 4d": 43, "Ga 4p": 40, "N 2p": 10, "Ga 4s": 1, "the rest": 7}, "states_at_the_fermi_level_per_eV_per_atom_of_its_element": {"Sr 4d": 0.31, "Ga 4s": 0.009, "Ga 4p": 0.57, "N 2p": 0.15}}, "ground_state": {"method": "r²SCAN+rVV10", "program": "our DFT code", "energy_above_hull_meV_per_atom": 37, "magnetic_order": "none"}, "notes_on_the_results": {"notes": ["Within 1.5 eV of the Fermi level the density of states, per eV and atom and averaged over about 0.1 eV, is highest (0.79) at −0.30 eV. It stays above half of that from −0.78 to −0.12 eV. Unaveraged, it is under 0.002, as in a gap or a very light band, from about −1.58 to −0.88 eV."]}, "run_times": {"this_property": ["Our DFT code, r²SCAN+rVV10 single point with density of states, 2 runs (16 atoms, 140 k-points, 819-point k-mesh for the density of states): 43 to 51 s each on 16 vCPUs (AMD EPYC).", "Of these, the runs added for the analysis of the shells (methods run: r²SCAN+rVV10) used 14 vCPU-minutes.", "Of these, the runs added for the analysis of the Fermi level (methods run: r²SCAN+rVV10) used 11 vCPU-minutes.", "A calculation may also rest on runs that weren't added for it."]}}